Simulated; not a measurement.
{"formula": "NiTi3Sn2(PO4)6", "space_group": "R3", "property": "electronic permittivity and Born charges", "method": {"name": "HSE06 perturbation theory, with the ions held, on the structure from r²SCAN+U (U = 2.4 eV on Ni and 1.4 eV on Ti), in its magnetic order", "program": "dft", "known_error": "In our tests of HSE06 on 15 magnetic insulators, beside four in which it gave no value or didn't finish, the electronic permittivity was typically 6% from the measured one, and no crystal's mean error was much over 10%, except in two compounds of Eu, whose values were 20 and 51% too high."}, "notes": ["The indices and the reflectance, at normal incidence, hold well below the gap and above the vibrations, and the polarisability is by Clausius and Mossotti's relation. A single permittivity is a mean over directions, and the single index and the reflectance follow from the mean electronic permittivity. The principal indices are listed lowest first, and the birefringence is their spread.", "Tensors have x along a and y in the plane of a and b, and a Born tensor is that of the atom at its site's listed position, with a row for each direction of the field. An element's sites are numbered in the structure's order.", "The structure's stability wasn't tested in HSE06.", "The values leave out spin–orbit coupling.", "The remaining notes are on the crystal's structure and ground state.", "In our tests on oxides of divalent Mn or Ni, the gap in r²SCAN with a U was mostly too narrow, by up to 1.8 eV.", "r²SCAN+U can choose the wrong magnetic order, or give one to a crystal that really has none."], "caution": "The crystal's structure or ground state is in some doubt; see the notes after the results.", "structure": {"cell": {"a": 8.331, "c": 23.293}, "sites": [["Ni", "3a", 0, 0, 0.0078], ["Ti", "3a", 0, 0, 0.1949], ["Ti", "3a", 0, 0, 0.4967], ["Ti", "3a", 0, 0, 0.7035], ["Sn", "3a", 0, 0, 0.3338], ["Sn", "3a", 0, 0, 0.877], ["P", "9b", 0.0036, 0.29, 0.0984], ["P", "9b", 0.0523, 0.6715, 0.2675], ["O", "9b", -0.006, 0.8069, 0.5449], ["O", "9b", 0.0644, 0.213, 0.7492], ["O", "9b", -0.0112, 0.8181, 0.2607], ["O", "9b", 0.0887, 0.235, 0.051], ["O", "9b", 0.1788, 0.7281, 0.3195], ["O", "9b", 0.1619, 0.4619, 0.8211], ["O", "9b", 0.1345, 0.4921, 0.1155], ["O", "9b", 0.1883, 0.733, 0.6088]], "relaxed_in": "r²SCAN+U (U = 2.4 eV on Ni and 1.4 eV on Ti)", "starting_structure": "a calculated one from the Materials Project"}, "values": {"electronic_permittivity": 3.46, "refractive_index": 1.86, "principal_refractive_indices": [1.848, 1.848, 1.881], "birefringence": 0.033, "reflectance_below_the_gap": 0.09, "electronic_polarisability_Å3_per_formula_unit": 50.2, "electronic_permittivity_tensor": [[3.42, 0, 0], [0, 3.42, 0], [0, 0, 3.54]], "born_charges_e": [{"site": "Ni", "mean": 2.3, "tensor": [[2.14, -0.11, 0], [0.11, 2.14, 0], [0, 0, 2.62]]}, {"site": "Ti1", "mean": 5.32, "tensor": [[5.25, 0.05, 0], [-0.05, 5.25, 0], [0, 0, 5.45]]}, {"site": "Ti2", "mean": 6.02, "tensor": [[5.84, -0.48, 0], [0.48, 5.84, 0], [0, 0, 6.39]]}, {"site": "Ti3", "mean": 6.08, "tensor": [[5.89, -0.68, 0], [0.68, 5.89, 0], [0, 0, 6.45]]}, {"site": "Sn1", "mean": 3.15, "tensor": [[2.59, -0.09, 0], [0.09, 2.59, 0], [0, 0, 4.28]]}, {"site": "Sn2", "mean": 2.72, "tensor": [[2.5, -0.05, 0], [0.05, 2.5, 0], [0, 0, 3.16]]}, {"site": "P1", "mean": 4.64, "tensor": [[4.79, 0.4, 1.03], [-0.34, 4.85, -0.66], [0.7, 0.38, 4.27]]}, {"site": "P2", "mean": 4.38, "tensor": [[4.74, 0.49, -0.31], [-0.54, 4.35, -0.24], [0.19, 0.2, 4.05]]}, {"site": "O1", "mean": -2.2, "tensor": [[-1.5, 0.62, -0.74], [0.78, -2.41, 1.45], [-0.75, 1.32, -2.7]]}, {"site": "O2", "mean": -2.42, "tensor": [[-1.59, 1.08, 0.5], [1.1, -3.65, -1.29], [0.65, -1.42, -2.03]]}, {"site": "O3", "mean": -2.31, "tensor": [[-2.07, 1.26, -0.02], [1.3, -2.57, -0.04], [-0.17, 0.15, -2.29]]}, {"site": "O4", "mean": -1.74, "tensor": [[-1.51, 0.19, 0.34], [0.32, -1.82, -0.32], [0.48, -0.4, -1.91]]}, {"site": "O5", "mean": -2.19, "tensor": [[-2.66, 0.08, -1.31], [0.2, -1.25, 0.03], [-1.52, -0.1, -2.67]]}, {"site": "O6", "mean": -2.29, "tensor": [[-1.61, -0.97, -1.05], [-0.88, -2.88, -1.73], [-0.7, -1.2, -2.4]]}, {"site": "O7", "mean": -2.38, "tensor": [[-1.58, -1.01, -0.54], [-0.99, -3.45, -1.0], [-0.63, -1.17, -2.12]]}, {"site": "O8", "mean": -2.0, "tensor": [[-3.33, 0.14, 0.4], [0.41, -1.01, -0.1], [0.16, -0.07, -1.66]]}]}, "ground_state": {"method": "r²SCAN+U", "program": "dft", "energy_above_hull_meV_per_atom": 4, "magnetic_order": "ferromagnetic", "kind_of_order_is_decided_in_this_method": false}, "notes_on_the_results": {"notes": ["The remaining notes are on the crystal's structure and ground state.", "The crystal's relaxation moved far from the starting structure.", "The lowest calculated mixture of competing phases rests on the fitted energy of Ni, with which that metal's compounds are usually off by 0.1 eV for each of its atoms, and seldom by over 0.3. Alloys and other metal-rich compounds of Ni are left out in r²SCAN+U, and one of them might lower the mixture.", "The magnetic order is undecided, since the lowest states are too close to rank with confidence. The spins lie 8.3 Å or more apart and hardly couple, so they would be paramagnetic at all but the lowest temperatures."]}, "run_times": {"this_property": ["HSE06 single point (36 atoms, 9 k-points, spin-polarised): 2.5 min on 16 vCPUs (Intel Xeon).", "HSE06 DFPT permittivity and Born charges with their ground state (36 atoms, 9 k-points, further k-points of its own for the field's response, spin-polarised): 9.5 min on 32 vCPUs (Intel Xeon).", "Together these used 5.8 vCPU-hours."]}}